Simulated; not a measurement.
{"formula": "PbAuAsO4", "space_group": "P2/c", "property": "refractive index and optical absorption", "method": {"name": "r²SCAN by independent particles, moved to HSE06's gap, without excitons, local fields, phonons or spin–orbit coupling", "program": "dft", "known_error": "In our tests on 54 crystals with direct gaps over 1.2 eV, it missed the refractive index measured below the gap by 3% on average, while Abbe numbers were about a quarter too high, and absorption near the edge was often only half the measured."}, "notes": ["Local fields, which are strong in a molecule or a molecular ion, would lower the index most along its bonds, and can halve the birefringence. If p, d or f levels of Pb and Au form a band edge, spin–orbit coupling mixes them, which can brighten a weak or forbidden transition, though not one that parity forbids, and can shrink the spread between polarisations.", "The onsets share the error of HSE06's gap. In our tests on 56 compounds of Tl, Pb or Bi, HSE06 without spin–orbit coupling missed the measured gap by 0.5 eV on average, and was usually too wide.", "Coordinates of k are in the reciprocal axes of the conventional cell.", "The remaining notes are on the crystal's structure and ground state.", "In our tests on compounds of Rh, Ir, Pd, Pt or Au with oxygen or a halogen, the gap in r²SCAN was typically 30 to 50% narrower than HSE06's, which may itself be too wide.", "With spin–orbit coupling a gap in r²SCAN is usually too narrow, so it needn't be nearer the real one than the gap without."], "caution": "Some of these results are doubtful; see the notes after them.", "values": {"refractive_index_at_long_wavelengths": 2.07, "electronic_permittivity": 4.29, "refractive_index_at_589_nm": 2.15, "refractive_index_at_589_nm_by_polarisation": {"nearly perpendicular to the bc plane": 2.01, "along b": 2.1, "at 3° from c": 2.34}, "birefringence_at_long_wavelengths": 0.249, "birefringence_at_589_nm": 0.323, "abbe_number": null, "onset_of_direct_absorption_at_1_per_μm_eV": 3.2, "onset_above_band_gap_eV": 0.92, "onset_of_direct_absorption_at_10_per_μm_eV": 3.69, "direct_absorption_at_589_nm_per_μm": 0, "efficiency_of_an_ideal_solar_cell_0.5_μm_thick_by_direct_absorption_percent": 4.2}, "structure": {"cell": {"a": 4.846, "b": 8.538, "c": 5.862, "beta": 96.03}, "sites": [["Pb", "2e", 0, 0.162, 0.25], ["Au", "2b", 0.5, 0.5, 0], ["As", "2f", 0.5, 0.8374, 0.25], ["O", "4g", 0.2454, 0.0531, 0.612], ["O", "4g", 0.3664, 0.275, 0.9533]], "relaxed_in": "r²SCAN", "starting_structure": "a calculated one from the Open Quantum Materials Database"}, "ground_state": {"method": "r²SCAN", "program": "dft", "energy_above_hull_meV_per_atom": 15, "magnetic_order": "none"}, "notes_on_the_results": {"notes": ["Every transition is moved up by 0.77 eV, which makes the least direct gap 2.28 eV, as in HSE06. That is also its band gap.", "The transition across r²SCAN's least direct gap, at the zone-boundary point k = (0.5, 0, 0), is forbidden or nearly so: its Kane energy 2|p|²/m is under 0.01 eV. The first transition at that point whose mean Kane energy is 1 eV or more lies 1.44 eV higher.", "Direct absorption that is under 1 per μm, but can still matter in a thick piece, begins at the least direct gap of 2.28 eV.", "Some polarisation reaches 1 per μm at 2.76 eV, but from 2.89 to 3.15 eV none does, and only at 4.34 eV do they all. The first polarisation lies at 46° from c and the last along b, 90° apart. In between, the strongest absorption falls back to 0.72 per μm, at 3.08 eV.", "Up to 9 eV, the mean ε₂, smoothed by 0.1 eV, has peaks of 1.8 at 3.9 eV and 5.1 at 6.9 eV.", "The mean index rises by 0.0730 from 656 to 486 nm, for an Abbe number of 15.8, which doesn't count, since the crystal absorbs at or near those wavelengths.", "Sunlight (AM1.5G) offers 9.3 mA/cm² above the band gap of 2.28 eV, of which a film 500 nm thick on a mirror, with no reflection at its front, absorbs 2.4. With only the radiative loss of a perfect absorber with that gap, a film's efficiency would be 4.2%.", "Spin–orbit coupling, which is left out, narrows the least direct gap by 0.28 eV, and may move the onsets by as much. The absorption at 589 nm could then be much stronger.", "A weaker band lies below the main absorption, and the onset at 1 per μm may be either's."]}, "run_times": {"this_property": ["HSE06 single point with band energies (14 atoms, 40 k-points, bands at 4 k-points): 21 s on 16 vCPUs (Intel Xeon).", "r²SCAN single point with independent-particle optics (14 atoms, 72 k-points, 121 bands, k·p interpolation between the k-points): 1.7 min on 4 vCPUs (Intel Xeon).", "r²SCAN single point with independent-particle optics (14 atoms, 72 k-points, 1 k-point for the optics, 22 empty bands): 35 s on 4 vCPUs (Intel Xeon).", "Together these used 15 vCPU-minutes."]}}